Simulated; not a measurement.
{"formula": "LaGa6", "space_group": "P4/nbm", "property": "relaxed structure and formation energy", "method": {"name": "r²SCAN", "program": "dft", "known_error": "On alloys and other crystals with few anions or none in our tests, it missed measured formation enthalpies by 0.05 eV per atom and volumes by 1.5% on average. Its competing phases and elements may have used one too. Put on one zero, their energies agreed within 0.13 meV per atom in nine of ten, but about one magnetic run in fifty ended in another state."}, "notes": ["The hull is built from a list of measured and predicted phases of these elements, in the same method. Most of those were relaxed by a learned potential and then loosely by DFT, which in a few left the potential's cell as it was.", "The states at the Fermi level are averaged over about 0.1 eV.", "A label such as Ga1 counts that element's sites, in the structure's order.", "The formation energy is relative to double hcp La and α-Ga.", "A real form can lie above another if it is made at high pressure or temperature. DFT can also misrank two forms, as r²SCAN puts rutile above anatase, and hcp Co above bcc."], "caution": "Some of these results are doubtful; see the notes after them.", "values": {"formation_energy_eV_per_atom": -0.405, "energy_above_hull_meV_per_atom": 15, "cohesive_energy_eV_per_atom": 3.4, "band_gap_eV": 0.0, "states_at_fermi_level_per_eV_per_atom": 0.17, "unenhanced_sommerfeld_coefficient_mJ_per_K2_per_mol_of_atoms": 0.4, "density_g_per_cm3": 6.5, "volume_Å3_per_atom": 20.32, "magnetic_order": "none", "dimensions_of_bonding": 3, "is_polar": false, "nearest_neighbours_Å": {"Ga–Ga": 2.45, "La–Ga": 3.28}, "neighbours": {"La": "16 Ga (8 at 3.28, 4 at 3.30 and 4 at 3.50 Å)", "Ga1": "5 Ga (1 at 2.48 and 4 at 2.57 Å) and 4 La at 3.28 Å", "Ga2": "7 Ga (1 at 2.45, 2 at 2.57 and 4 at 3.05 Å) and 2 La at 3.30 and 3.50 Å"}, "lowest_mixture_of_other_formulas": [{"formula": "LaGa5", "space_group": "I4/mmm", "share_of_atoms": 0.857, "formation_energy_eV_per_atom": -0.466, "structure_is_by_analogy": true}, {"formula": "Ga", "share_of_atoms": 0.143}], "energy_above_that_mixture_meV_per_atom": -5}, "structure": {"origin_choice": 2, "cell": {"a": 6.084, "c": 7.687}, "sites": [["La", "2c", 0.75, 0.25, 0], ["Ga", "4g", 0.25, 0.25, 0.161], ["Ga", "8m", 0.0186, 0.9814, 0.3422]], "relaxed_in": "r²SCAN", "before_relaxation": {"source": "a calculated one from the Materials Project", "space_group": "P4/nbm", "origin_choice": 2, "cell": {"a": 6.061, "c": 7.697}, "sites": [["La", "2c", 0.75, 0.25, 0], ["Ga", "4g", 0.25, 0.25, 0.1609], ["Ga", "8m", 0.0325, 0.9675, 0.3441]]}}, "notes_on_the_results": {"notes": ["DFT reaches this structure both by itself and after a learned potential has taken the relaxation's first steps. No distortion of lower symmetry was looked for, except any that an order of spins or orbitals brings, so the crystal may be unstable against one.", "The crystal lies 15 meV per atom above another structure of this formula, one from our own calculations in space group C2/m. That structure has a formation energy of −0.419 eV per atom and 20.4 Å³ per atom, and is listed with 7 atoms in its primitive cell. On its own mesh of k-points, that structure's gap is zero in r²SCAN.", "The relaxed crystal is itself among the listed phases, one from the Materials Project, and the Materials Project or the COD lists a sample in its space group.", "No lower state came from starting with parallel or opposed spins.", "Its electrons could fill whole bands, but these overlap the next by at least 1.39 eV."]}, "run_times": {"relaxation_and_ground_state": ["r²SCAN single point, 8 runs (14 atoms): from 11 s (36 k-points, spin-polarised) to 29 s (108 k-points, spin-polarised, light settings) on 4 vCPUs (AMD EPYC), summing to 2.1 min.", "r²SCAN single point, 4 runs (28 atoms, spin-polarised, light settings): from 11 s (54 k-points) to 15 s (64 k-points) on 16 vCPUs (AMD EPYC), summing to 50 s.", "r²SCAN relaxation, 2 runs (14 atoms, 150 k-points): 12 s (7 steps) and 15 s (8 steps) on 16 vCPUs (AMD EPYC).", "r²SCAN relaxation (14 atoms, 64 k-points, 3 steps): 13 s on 4 vCPUs (AMD EPYC).", "r²SCAN single point with band energies (14 atoms, 150 k-points, bands at 97 k-points): 9 s on 16 vCPUs (AMD EPYC).", "Together these used 32 vCPU-minutes."]}}